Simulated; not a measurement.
{"defect": "a dangling bond on Ga, backed by three N", "passivant": "H", "place": "0.6 Å into the GaN from interface 1, GaN(1-100) under Si₃N₄", "stack": "Si₃N₄ on GaN(1-100)", "series": ["one dangling bond's passivants (at H161, a dangling bond on Ga, backed by three N) in a stack of Si₃N₄ on GaN(1-100), by the passivant", "H on the dangling bonds in a stack of Si₃N₄ on GaN(1-100)"], "model": "The clean cell has 298 atoms and is 12.7 × 10.4 Å in the plane. It repeats 13 Å of GaN and 11 Å of amorphous Si₃N₄, with no vacuum. In the plane the GaN has r²SCAN's lattice constant (a = 3.184 Å). The film is one small, fully bonded network of about 2.8 g/cm³, which stands in for the glass. 10% of its atoms are H, which its band edges and permittivity leave out. Each face has seven Ga–N and seven N–Si bonds to the film. In r²SCAN the highest filled level, which lies mostly on N in the film, is 0.8 eV over the channel's valence edge. One H bridges Ga and Si. The cell is one of 48 networks that were annealed by switching bonds under a model of springs, with 18 H atoms on chosen sorts of site. The learned potential PET-MAD relaxed the lowest, and r²SCAN chose among eight for a low energy, a clean gap, a small field in the channel and a usual density. The cell was aged until 47 anneals and pushes with PET-MAD proposed nothing that r²SCAN put 0.01 eV lower. r²SCAN then relaxed its atoms and its period. A real interface has many local structures, and this is only one.", "method": "Plane-wave PAW DFT in our DFT code, with waves that fade out about a cutoff of 510 eV and end at 561, the one k-point (¼, ¼, ¼) and 0.01 eV of Gaussian smearing. The meta-GGA r²SCAN and the screened hybrid HSE06 each relaxed all the atoms, at a fixed lattice. The learned potential PET-MAD, which knows no charge, relaxed 12 starts of the bare defect and 13 with the passivant, and proposed their forms. Rough neutral single points, and then the relaxed states' orbitals, suggested which charges could be stable with the Fermi level between about 0.0 and 4.8 eV on HSE06's scale below. No charge past ±4 was tried, nor past ±2 in a cell that differs from the clean one only by an O atom or an added H. r²SCAN relaxed the likeliest forms, and any that were built by rule, with the charge +1, 0 or −1 when bare and +2, +1 or 0 with the passivant. In each charge that the passivated one held, it also relaxed any new form among the lowest two that another learned potential found from those forms and 32 or more distortions. HSE06 relaxed the lowest of them, and further starts. Each charge's lowest state was then solved again with a free spin and a search for lower electronic states. A charge counts only if it stays at the defect, and its periodic images are removed by this study's own solution of Komsa and Pasquarello's model for layered dielectrics. The single points are only of the charges that HSE06 holds. So small a cell can't show a shallow level. A layer's band edges are calculated apart, in the same functional on a k-mesh, and lined up by the potential at its inner atoms. They are the bulk material's, and lack a thin layer's confinement, though a monolayer's are those of the lone sheet. A crystal's have r²SCAN's shift from spin–orbit coupling, which nothing else has, and a glass's lie in the tails of its bands. No energy has vibrations or temperature.", "known_errors": "Against 10 measured activation energies of H₂'s reaction with dangling bonds and of the H's loss, with zero-point terms, HSE06 was 0.35 eV off on average (16% of their size). That missed our marks, but beat predicting no change between like cases. The others' mean misses were: HISS 0.36 eV (17%), r²SCAN 0.39 eV (18%). At the Si and Ge of a channel, its barriers counted from H₂ in the gas were on average 0.33 eV too low (21%), and its energies to free an H atom 0.48 eV too high (18%). Some of the measured barriers count from H₂ dissolved in the oxide, which could move that first error by 0.1 eV (6%) either way. Those are all in Si, SiGe, SiC or SiO₂, and no other material's, passivant's or step's energy was checked. r²SCAN's anharmonic X–H stretches were on average 2.6% from 12 measured ones, some of them on free surfaces. That failed our check, as it did no better between like cases than predicting no change. Against 10 measured levels of dangling bonds at Si and SiC under SiO₂, HSE06 was 0.58 eV off on average (28% of the gap). That failed our check, as it did no better between like cases than predicting no change. On Si its +1/0 levels were on average 0.31 eV too low (28%), and its 0/−1 levels 0.13 eV too high (12%). On SiC those of a C adatom over a second-layer C, which may not be the measured centre, were 2.01 eV too high (62%). On the hollow site, which was tried afterwards, its +1/0 level was 0.43 eV too low (13%), and its 0/−1 level 0.92 eV too high (28%). Against 46 measured levels of main-group defects in bulk crystals, placed in the middle of such stacks' channels, HSE06 gave a value for 43, and was 0.13 eV off on average (7% of the gap). That missed our marks, but beat predicting no change between like cases. Against 24 measured levels of transition metals placed likewise, HSE06 was 0.18 eV off on average (13% of the gap). That passed our check. Against 9 measured levels in insulators, which are less surely assigned, HSE06 gave a value for 7, and was 0.54 eV off on average (8% of the insulator's calculated gap), mostly too low. That missed our marks, but beat predicting no change between like cases. Against 36 measured valence offsets at insulators, HSE06 was 0.73 eV off on average (36% of their size), mostly too low. That missed our marks, but beat predicting no change between like cases. HSE06's isotropic hyperfine couplings were a median of 22% from 9 measured ones. That missed our marks, but beat predicting no change between like cases. At the nitride's K centre (a dangling bond on Si with three N behind it), HSE06 had the neutral's spin on that Si, as measured, at 6 of 6 sites, and the measured negative U at 2 of 6 sites (with no value at 1). The mean of its two levels was 1.22 eV too low (27% of the gap). This is no independent check. A 4×4 k-mesh moved r²SCAN's formation energies of seven defects by up to 0.03 eV (about 1%) in a stack on Si that is 12 Å wide, and a Si vacancy's by 0.18 eV (about 5%) in one of 11 Å. The search for forms had one round unless the method says two, and it can miss a lower one, above all in a glass. After one round, a harder search put some charge over 0.1 eV lower in r²SCAN in 18 of 70 random defects, by 0.55 eV on average (19% of those formation energies) and up to 1.3. After two, a third round did so in 8 of 50 others, by 0.47 eV on average (23% of those formation energies) and up to 1.0. A state with fewer than two unpaired electrons had our DFT code's light search for lower electronic states, and its standard one lowered none of 180 such states. In 139 defects, VASP's r²SCAN levels on the same structures differed by 0.02 eV on average (0.8% of the first layer's HSE06 gap). In 73 cases drawn at random, a wider search from another seed found a passivated form over 0.1 eV lower in r²SCAN for 21, by up to 3.44 eV (74% of its binding energy). In 69 cases, VASP's r²SCAN binding energy on the same structures differed by 0.03 eV on average (0.5%).", "notes": ["The passivated site is the clean stack's own, which was built round this H.", "In each charge the search preferred forms in which the passivant stays as a cap on that atom. One with other bonds can be lower.", "The lone interstitial: In HSE06's charge +1 it brings the new bond N87–H299. In HSE06's charge −1 it brings the new bonds Ga65–H299, Ga97–H299 and Ga101–H299.", "In HSE06 the valence band of amorphous Si₃N₄ reaches into the gap of GaN, to 0.68 eV, so a level or a Fermi level under that lies in that band.", "Bare: At a level outside the gap of GaN, one of the two charges would in time give its carrier to those bands. It stays at the defect here, since this thin cell's gap is wider or its own atoms hold it."], "conventions": "Edges, levels and orbitals count from each functional's own valence edge of GaN, where that layer comes nearest to the bare defect, though a lone interstitial inside that layer counts from the edge at its own place. A built-in field makes that edge vary with depth, which moves any energy that changes the charge. A binding energy is what it takes to remove the passivant, and a reaction energy is negative where passivation gives energy off. An energy at an edge or at mid-gap has the Fermi level there in GaN, and each defect in its lowest held charge. Atoms keep their numbers in the clean stack, added ones follow those, and z runs across the layers. Each near atom is at its periodic image nearest the defect, so a bond may cross the cell's edge. An IAO charge is an atom's charge in our DFT code's intrinsic atomic orbitals.", "band_edges_eV": {"HSE06": {"GaN": {"valence": 0.0, "conduction": 3.21}, "amorphous Si₃N₄": {"valence": 0.68, "conduction": 5.13}}, "HISS": {"GaN": {"valence": 0.0, "conduction": 4.06}, "amorphous Si₃N₄": {"valence": 0.62, "conduction": 5.9}}, "TASK": {"GaN": {"valence": 0.0, "conduction": 3.11}, "amorphous Si₃N₄": {"valence": 0.78, "conduction": 5.29}}, "r²SCAN": {"GaN": {"valence": 0.0, "conduction": 2.36}, "amorphous Si₃N₄": {"valence": 0.74, "conduction": 4.3}}, "G₀W₀ from HSE06, in the bulk crystal, on HSE06's scale, with no like correction to the defect's levels": {"known_error": "G₀W₀'s edges aren't shown to be better than the hybrids'. It has no vertex terms or vibrations, its gap of Si is 1.41 eV, or 26% over the 1.12 measured at room temperature, and a start from r²SCAN made seven crystals' gaps 6 to 15% narrower.", "GaN": {"valence": -0.8, "conduction": 3.11}}}, "binding_energy_eV": {"against a free H atom": {"with both in charge 0": {"HSE06": 3.0, "HISS": 3.15, "r²SCAN": 3.03}, "at mid-gap": {"HSE06": 1.55, "HISS": 1.7, "r²SCAN": 1.77}, "at the conduction edge": {"HSE06": 3.0, "HISS": 3.15, "r²SCAN": 2.95}}, "against interstitial H, as found at one place 5.3 Å into the GaN": {"at mid-gap, where HSE06 gives that the charge +1": {"HSE06": 0.23, "r²SCAN": 0.57}, "at the conduction edge, where HSE06 gives that the charge −1": {"HSE06": 2.46, "r²SCAN": 2.57}}}, "reaction_energy_at_mid-gap_eV": {"exchanging atoms with H₂ molecules": {"HSE06": 0.72, "HISS": 0.56, "r²SCAN": 0.56}}, "effect on the gap of GaN": {"bare, it has a deep level in the gap; with the passivant, it is neutral across the gap, apart from carriers that the stack's own atoms trap beside it": ["HSE06", "HISS", "TASK"], "bare, it has the charge +1 across the gap, as a fixed charge or an ionised donor; with the passivant, it is neutral across the gap, apart from carriers that the stack's own atoms trap beside it": ["r²SCAN"]}, "lowest_held_charges_as_the_Fermi_level_rises_through_that_gap": {"bare": {"HSE06": ["+1", "0"], "HISS": ["+1", "0"], "TASK": ["+1", "0"], "r²SCAN": ["+1"]}, "passivated": {"HSE06": ["+1 (with carriers in a trap beside the site)", "0"], "HISS": ["+1 (with carriers in a trap beside the site)", "0"], "TASK": ["+1 (with carriers in a trap beside the site)", "0"], "r²SCAN": ["+1 (with carriers in a trap beside the site)", "0"]}}, "charge_transition_levels_eV": {"bare": {"+1/0": {"HSE06": 3.06, "HISS": 3.48, "TASK": 2.7, "r²SCAN": 2.44}, "0/−1": {"HSE06": 3.59, "HISS": 4.19, "TASK": 3.34, "r²SCAN": 3.01}}, "passivated": {"+1/0, with carriers in a trap beside the site": {"HSE06": 1.11, "HISS": 1.36, "TASK": 0.74, "r²SCAN": 0.75}}}, "agreement_of_the_functionals": {"spread_of_the_binding_energy_at_mid-gap": "0.22 eV, or 14% of HSE06's binding energy", "all_give_the_reaction_with_the_elements_one_sign": true}, "bare_at_mid-gap_in_HSE06": [{"charge": "+1", "net_spin_moment_mu_B": 0, "atoms": [{"atom": "Ga145", "bonds_angstrom": {"N132": 1.887, "N146": 1.93, "N144": 1.932}, "bond_angles_degrees": [109.6, 111.9, 114.8], "iao_charge": 0.91, "iao_charge_in_the_clean_stack": 0.65}], "largest_move_of_a_host_atom_angstrom": {"within 5 Å": 0.22, "beyond": 0.16}, "included_correction_for_periodic_images_eV": 0.12}], "passivated_in_HSE06": [{"charge": "+1", "net_spin_moment_mu_B": 1, "atoms": [{"atom": "Ga145", "bonds_angstrom": {"H161": 1.535, "N132": 1.961, "N146": 1.974, "N144": 2.006}, "bond_angles_degrees": [97.1, 104.1, 104.2, 109.0, 113.1, 129.3], "iao_charge": 0.65, "iao_charge_in_the_clean_stack": 0.65}, {"atom": "H161", "bonds_angstrom": {"Ga145": 1.535}, "iao_charge": -0.14, "iao_charge_in_the_clean_stack": -0.13}, {"atom": "N245", "bonds_angstrom": {"Si238": 1.728, "Si233": 1.763, "Ga157": 1.955}, "bond_angles_degrees": [112.9, 122.2, 124.2], "iao_charge": -0.82, "iao_charge_in_the_clean_stack": -1.08}], "distances_across_the_defect_angstrom": {"Ga145–H161": 1.53}, "largest_move_of_a_host_atom_angstrom": {"within 5 Å": 0.47, "beyond": 0.14}, "hirshfeld_spins": {"N245": 0.5, "N267": 0.21, "N169": 0.13}, "hyperfine_couplings_MHz": [{"atom": "N245", "isotope": "N-14", "isotropic": 22.3, "principal_values": [-8.2, -7.6, 82.7]}, {"atom": "N169", "isotope": "N-14", "isotropic": 18.4, "principal_values": [9.8, 10.1, 35.3]}, {"atom": "N267", "isotope": "N-14", "isotropic": 8.6, "principal_values": [-4.4, -4.2, 34.4]}, {"atom": "Si238", "isotope": "Si-29", "isotropic": 30.2, "principal_values": [29.2, 29.6, 31.7]}], "localised_orbitals": [{"eV": 1.75, "spin": "down", "filling": 0.0, "share_on_the_near_atoms": 0.63, "largest_shares": {"N245": 0.47, "N267": 0.2, "N169": 0.12}}], "included_correction_for_periodic_images_eV": 0.12}, {"charge": "0", "net_spin_moment_mu_B": 0, "atoms": [{"atom": "Ga145", "bonds_angstrom": {"H161": 1.537, "N132": 1.967, "N146": 1.979, "N144": 1.996}, "bond_angles_degrees": [97.4, 103.1, 105.2, 109.0, 112.6, 129.6], "iao_charge": 0.65, "iao_charge_in_the_clean_stack": 0.65}, {"atom": "H161", "bonds_angstrom": {"Ga145": 1.537}, "iao_charge": -0.13, "iao_charge_in_the_clean_stack": -0.13}], "distances_across_the_defect_angstrom": {"Ga145–H161": 1.54}, "largest_move_of_a_host_atom_angstrom": {"within 5 Å": 0.0, "beyond": 0.0}, "included_correction_for_periodic_images_eV": 0.0, "near_atoms_angstrom": {"H161": [-0.27, -0.19, 0.7], "Ga145": [0.27, 0.19, -0.7], "N144": [-1.29, -0.48, -1.75], "N146": [0.4, 2.16, -0.69], "N132": [1.93, -0.37, -1.59], "N273": [1.56, -1.61, 1.17], "H184": [-1.07, 1.17, 2.1], "Si206": [0.2, -2.64, 0.86], "N183": [-1.07, 2.09, 1.68], "Si212": [0.39, 2.69, 1.01], "Ga157": [-2.88, 0.08, -0.82], "Ga143": [-1.4, -2.42, -1.68], "N169": [-1.36, -2.55, 1.52], "Ga131": [1.79, -2.33, -1.69], "Ga141": [-1.26, 2.77, -1.62], "N245": [-3.27, -0.86, 0.76], "Ga122": [-1.3, 0.23, -3.53], "Ga129": [1.95, 2.83, -1.61], "Ga113": [1.89, 0.26, -3.45]}}], "hydrogen's_vibrations_in_r²SCAN": {"charge": "0", "stretches_with_only_that_bond's_atoms_moving_per_cm": [{"bond": "Ga145–H161", "length_angstrom": 1.53, "with_H": {"harmonic": 2063, "anharmonic_fundamental": 2002}, "with_D": {"harmonic": 1470, "anharmonic_fundamental": 1439}}], "harmonic_modes_of_its_H_with_all_other_atoms_held_per_cm": [645, 843, 2054], "their_zero_point_energy_eV": {"H": 0.22, "D": 0.155}}, "higher_forms_with_the_passivant": {"charge +1": {"r²SCAN": [{"eV_higher": 0.31, "net_spin_moment_mu_B": 1, "new_bonds_angstrom": {"N144–H161": 1.03, "Ga145–N273": 2.15}, "broken_bonds_angstrom": {"N144–Ga145": 2.97}}]}}, "charges_tried_and_not_held_with_the_passivant": {"HSE06": {"+2": "a hole lay in the stack's own filled states, wholly or in part"}, "r²SCAN": {"+2": "a hole lay in the stack's own filled states, wholly or in part"}}, "run_times": ["r²SCAN relaxation in our DFT code, 5 runs (297 to 298 atoms): 88 to 476 s each on 16 vCPUs (AMD EPYC, Intel Xeon).", "search of the defect's forms with the learned potential PET-MAD, 4 runs (297 to 299 atoms): 190 to 517 s each on 16 vCPUs (AMD EPYC, Intel Xeon).", "r²SCAN single point with a search for lower states in our DFT code, 4 runs (297 to 298 atoms): 146 to 358 s each on 16 vCPUs (AMD EPYC, Intel Xeon).", "r²SCAN rough single points on the proposed forms in our DFT code, 10 runs (297 to 299 atoms): 105 to 481 s each on 16 vCPUs (AMD EPYC, AMD EPYC 9755, Intel Xeon).", "HSE06 relaxation in our DFT code (298 atoms): 22 s on one H200.", "HSE06 single point with a search for lower states in our DFT code (298 atoms): 43 s on one H200.", "HSE06 relaxation in our DFT code, 11 runs (297 to 299 atoms): 16 to 37 s each on one H100.", "HSE06 single point with a search for lower states in our DFT code, 3 runs (297 atoms): 785 to 916 s each on 32 vCPUs (AMD EPYC).", "HISS single point with a search for lower states in our DFT code, 3 runs (297 atoms): 747 to 1,637 s each on 32 vCPUs (AMD EPYC, Intel Xeon).", "HISS single point with a search for lower states in our DFT code (298 atoms): 59 s on one H200.", "TASK single point with a search for lower states in our DFT code, 4 runs (297 to 298 atoms): 153 to 985 s each on 16 vCPUs (AMD EPYC, Intel Xeon).", "r²SCAN relaxation in our DFT code, 36 runs (298 to 299 atoms): 11 to 32 s each on one H100.", "relaxations with a learned potential, and not DFT, 8 runs (298 to 299 atoms): 4 to 13 s each on one shared H100.", "r²SCAN single point with a search for lower states in our DFT code, 5 runs (298 to 299 atoms): 13 to 16 s each on one H100.", "HSE06 single point with a search for lower states in our DFT code, 6 runs (298 to 299 atoms): 41 to 62 s each on one H100.", "HISS single point with a search for lower states in our DFT code, 2 runs (298 atoms): 56 to 60 s each on one H100.", "TASK single point with a search for lower states in our DFT code, 2 runs (298 atoms): 13 to 17 s each on one H100.", "r²SCAN displacements of hydrogen in our DFT code (298 atoms): 647 s on 16 vCPUs (Intel Xeon 6975P-C)."]}